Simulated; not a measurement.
{"formula": "WOCl4", "space_group": "I4", "property": "relaxed structure and ground state", "method": {"name": "vdW-DF-cx", "program": "VASP 6.6.1", "in_general": "The crystal is relaxed with density functional theory in VASP, a plane-wave PAW code, using vdW-DF-cx, a nonlocal van der Waals functional, with spin. DFT starts from a learned potential's guess (PET-MAD or PET-OMat) where that lies near the starting structure, and from the starting structure too where the guess goes far. A few collinear magnetic orders are tried wherever a moment survives, and the relaxation keeps the starting symmetry unless such an order lowers it. All this is at 0 K, for perfectly ordered crystals, without zero-point energy, spin–orbit coupling or a Hubbard U. VASP gives the energies, forces and stresses, and our own optimiser moves the atoms and the cell, with the stress corrected for the finite cutoff."}, "structure": {"cell": {"a": 8.62, "c": 3.89}, "sites": [["W", "2a", 0, 0, 0], ["O", "2a", 0, 0, 0.4509], ["Cl", "8c", 0.0694, 0.7447, 0.9315]], "relaxed_in": "vdW-DF-cx", "starting_structure": "a measured one from the Crystallography Open Database", "before_relaxation": {"space_group": "I4", "cell": {"a": 8.48, "c": 3.995}, "sites": [["W", "2a", 0, 0, 0], ["O", "2a", 0, 0, 0.455], ["Cl", "8c", 0.0669, 0.7416, 0.9211]]}}, "values": {"volume_Å3_per_atom": 24.08, "density_g_per_cm3": 3.93, "formation_energy_eV_per_atom": -1.335, "band_gap_eV": 1.87, "least_direct_gap_eV": 2.03, "magnetic_order": "none"}, "measured": ["Measured at an unlisted temperature: a = 8.480 Å and c = 3.995 Å (Hess and Hartung, Zeitschrift für anorganische und allgemeine Chemie 344, 157, 1966; COD 1537407). The relaxed volume is 0.6% larger. In the measured cell, the relaxed fractional coordinates put every atom within 0.05 Å of its measured place."], "notes_on_the_results": {"notes": ["Relaxed WOCl₄: space group I4, 6 atoms in the primitive cell, 24.08 Å³ per atom, 3.93 g/cm³", "Neighbours: W has 2 O at 1.75 and 2.14 Å and 4 Cl at 2.30 Å [WO₂Cl₄ octahedron, uneven bonds, angles 83 to 97°]. O has 2 W at 1.75 and 2.14 Å (180° apart). Cl has 1 W at 2.30 Å. The shortest W–W distance is 3.89 Å.", "The strongest bonds, judged by their lengths, form chains, and the shortest contact between those is Cl–Cl at 3.66 Å.", "Formation energy: −1.335 eV per atom, from bcc W (space group Im-3m), O₂ molecules and Cl₂ molecules.", "Magnetism: no moments survive from a start with parallel spins.", "Band gap (vdW-DF-cx): 1.87 eV, indirect, from a point near k = (0.73, 0, 0.02) to Γ. The least direct gap is 2.03 eV, at Γ. Here k is in the reciprocal axes of the conventional cell."]}, "run_times": {"this_calculation": ["VASP, vdW-DF-cx single point (6 atoms, 45 k-points, spin-polarised, light settings): 30 s on 16 vCPUs (Intel Xeon).", "The learned potential PET-OMat, finite-difference Hessian to precondition DFT's relaxation, 2 runs (6 atoms): 10 to 11 s each on 4 vCPUs (AMD EPYC).", "VASP, vdW-DF-cx relaxation, 2 runs (6 atoms): 1.9 min (160 k-points, 3 steps) and 2.3 min (45 k-points, 7 steps) on 16 vCPUs.", "VASP, vdW-DF-cx single point with band energies (6 atoms, 81 k-points, bands at 93 k-points): 61 s on 16 vCPUs (AMD EPYC).", "Together these used 93 vCPU-minutes."]}}